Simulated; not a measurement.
{"formula": "RbK3Cl4", "space_group": "Pm-3m", "property": "effective masses", "method": {"name": "r²SCAN+rVV10 without spin–orbit coupling or phonons, as the bare bands' conductivity masses, averaged over each edge's carriers at 300 K", "program": "The DFT code and BoltzTraP2 26.3.1", "known_error": "We have no test on bands as narrow as its holes', whose masses depend strongly on the functional, and whose real carriers often hop as small polarons, while in our tests the electrons' masses of 12 semiconductors were 8% off HSE06's."}, "notes": ["The distance to the next band is the least at one k-point, among the states within 0.1 eV of the edge.", "Spin–orbit coupling splits a degenerate valence top, and in our tests on nine cubic crystals made the holes' density-of-states mass 1.8 times lighter.", "The remaining notes are on the crystal's structure and ground state.", "The gap of a halide in r²SCAN+rVV10 is typically 25 to 35% too narrow, by our tests."], "values": {"electron_mass_mₑ": 0.45, "electron_density_of_states_mass_mₑ": 0.44, "effective_density_of_conduction_states_at_300_K_per_cm3": 7.4e+18, "conduction_bottom_at": "Γ", "distance_to_the_next_conduction_band_eV": 1.05, "hole_mass_mₑ": 3.3, "hole_density_of_states_mass_mₑ": 8.7, "effective_density_of_valence_states_at_300_K_per_cm3": 6.4e+20, "valence_top_at": "Γ", "distance_to_the_next_valence_band_eV": 0.0}, "structure": {"cell": {"a": 6.326}, "sites": [["Rb", "1a", 0, 0, 0], ["K", "3c", 0, 0.5, 0.5], ["Cl", "1b", 0.5, 0.5, 0.5], ["Cl", "3d", 0.5, 0, 0]], "relaxed_in": "r²SCAN+rVV10", "starting_structure": "a calculated one from the Alexandria database"}, "ground_state": {"method": "r²SCAN+rVV10", "program": "dft", "energy_above_hull_meV_per_atom": 10, "magnetic_order": "none"}, "notes_on_the_results": {"notes": ["Three bands meet at the valence top, to within 5 meV."]}, "run_times": {"this_property": ["r²SCAN+rVV10 single point with band energies, 2 runs (8 atoms, 54 k-points): 7 s (bands at 1 k-point) and 11 s (bands at 19 k-points) on 4 vCPUs (Intel Xeon).", "r²SCAN+rVV10 single point with band energies, 4 runs (8 atoms, 54 k-points): from 4 s (bands at 86 k-points) to 14 s (bands at 320 k-points) on 16 vCPUs, summing to 37 s.", "BoltzTraP2, band interpolation and Boltzmann transport (8 atoms, 10 bands, 234 irreducible k-points): 5 s on 4 vCPUs (AMD EPYC).", "Together these used 11 vCPU-minutes."]}}